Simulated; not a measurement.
{"formula": "SrSn2Cl6·5H2O", "space_group": "C2/c", "property": "point defect", "of": {"defect": "La on Sr's site"}, "method": {"name": "r²SCAN+rVV10 supercell at one k-point, searched from several starting structures in PBEsol, corrected for its size, and set against HSE06's band edges", "program": "VASP 6.6.1, with our DFT code for the band edges and the permittivity, and pydefect 0.10.1 for the correction"}, "notes": ["Charges from +1 to −1 were calculated, in a supercell of 96 atoms whose images lie 10.6 Å apart. There, at one mean-value k-point, away from Γ, VASP relaxed twelve defect structures with PBEsol, and then, with r²SCAN+rVV10, the best at each charge that the defect held. A relaxation stops, often at its first step in the second functional, once it is predicted to gain under 4 meV more in the first or 8 meV in the second, and that gain is counted. One that runs out of steps may have up to 50 meV left. The size correction (after Kumagai and Oba) uses a static permittivity of 9.8 to 15.2 by axis.", "This La has its usual valence at a charge of +1, so at −1 the last electrons may be trapped on the host's atoms beside it. Only the nearest neighbours are listed, so longer bonds may be left out.", "The remaining notes are on the crystal's structure and ground state.", "The gap in r²SCAN+rVV10 is typically 20 to 30% too narrow, by our tests."], "caution": "Some of these results are doubtful; see the notes after them.", "structure": {"cell": {"a": 14.737, "b": 11.898, "c": 8.95, "beta": 115.77}, "sites": [["Sr", "4e", 0, 0.0076, 0.25], ["Sn", "8f", 0.1331, 0.3954, 0.9806], ["O", "4e", 0, 0.218, 0.25], ["O", "8f", 0.0757, 0.0911, 0.5627], ["O", "8f", 0.1822, 0.0737, 0.3152], ["H", "8f", 0.0573, 0.2673, 0.2741], ["H", "8f", 0.0567, 0.1702, 0.5439], ["H", "8f", 0.1489, 0.0936, 0.6241], ["H", "8f", 0.1861, 0.117, 0.2259], ["H", "8f", 0.2226, 0.1152, 0.4157], ["Cl", "8f", 0.0576, 0.3668, 0.5935], ["Cl", "8f", 0.1416, 0.1739, 0.9634], ["Cl", "8f", 0.1909, 0.3592, 0.3004]], "relaxed_in": "r²SCAN+rVV10", "starting_structure": "a calculated one from the Materials Project"}, "values": {"stable_charges": null, "transition_levels": null, "formation_energy_with_fermi_level_at_valence_band_top_eV": null, "formation_energy_with_fermi_level_in_mid_gap_eV": null}, "ground_state": {"method": "r²SCAN+rVV10", "program": "our DFT code", "energy_above_hull_meV_per_atom": 2, "magnetic_order": "none"}, "notes_on_the_results": {"notes": ["The band edges are HSE06's, by our DFT code, 4.8 eV apart. Aligned by the mean electrostatic potential, HSE06's valence-band top lies 0.34 eV below r²SCAN+rVV10's, and its conduction-band bottom 0.26 eV above r²SCAN+rVV10's, whose gap is 4.22 eV with the supercell's settings. These values leave out spin–orbit coupling, which narrows the ground state's gap by 0.09 eV. Unless it is said below, a deep level stays put while those edges move, so its depth changes by that edge's shift.", "The defect's levels aren't settled, since at a charge of 0 a run didn't finish or didn't settle.", "The study goes on without counting those runs of the defect, so none of the numbers below is settled. As the Fermi level rises through the gap, the defect's charge goes from +1 to −1. (+1/−1) lies 3.33 eV above the valence-band top and 1.49 eV below the conduction-band bottom. It takes more than one electron at once (negative U), and there the charge 0 lies 0.29 eV higher. A missing state could only deepen the donor level.", "At a charge of +1, it has 7 O at 2.50 to 2.69 Å and 2 Cl at 2.93 Å, where Sr had 7 O at 2.50 to 2.71 Å and 2 Cl at 3.03 Å. At a charge of −1, it has 7 O at 2.49 to 2.68 Å and 2 Cl at 2.90 Å, where Sr had 7 O at 2.50 to 2.71 Å and 2 Cl at 3.03 Å, and 2 Sn atoms have moved 1.1 Å off their sites.", "Formation energy, not settled: 0.45 eV with the Fermi level in mid-gap (−1.96 eV at the valence-band top and −0.12 eV at the conduction-band bottom), with chemical potentials, counted from the elements at 0 K, of −7.24 eV for La and −6.07 eV for Sr, in equilibrium with solid SnCl₂ from the Materials Project, solid SnCl₂·2H₂O from the Materials Project, solid SrCl₂·2H₂O from the Materials Project, solid LaCl₃ from the Materials Project, solid SnO₂ from the Materials Project and solid SnCl₄·5H₂O from the Materials Project. By these energies the crystal can't form from Cl₂, H₂ and O₂ at 1000 K and 1 bar (−1.20 eV for Cl, −0.71 eV for H and −1.10 eV for O), so, of the growths that its competing phases allow, the one that needs the least of those gases is taken, whether or not it is the best. Where the energy is below zero, the defect would form until it had moved the Fermi level. These energies put the crystal 2 meV per atom above its competing phases of other formulas, which is within the functional's error, so it is taken as level with them, which narrows the chemical potentials' range or fixes them.", "At a charge of −1 the defect can capture a hole from the valence-band top, which frees 3.05 eV. Its luminescence isn't settled, since its levels aren't, so these numbers are only for information. The atoms then move, by 6.2 amu^½ Å in mass-weighted distance, and give 0.77 eV to phonons, so the emission peaks at 2.28 eV. Of that relaxation, 0.32 eV is the correction for the cell's size, mostly for the ions' polarisation beyond it. The motion and its forces are only those within the cell. By the forces that set off that motion, the phonons' mean energy is 46 meV, and so the Huang–Rhys factor is 17. That makes the band 0.44 eV wide at half its height in the cold, and 0.52 eV at 300 K. The two states' parabolas cross 1.7 eV up, which is the classical barrier to capture without light. Any error in HSE06's gap passes into these energies. This capture is at the level (0/−1), 3.05 eV above the valence-band top and 1.77 eV below the conduction-band bottom. That isn't among the levels above, since the state at a charge of 0 misses being stable by 0.29 eV where it comes nearest. In that state, with one unpaired electron and 77% of the atoms' spin on two Sn, it has 7 O at 2.53 to 2.72 Å, 2 Cl at 2.85 to 2.90 Å and 2 H at 3.08 Å, where Sr had 7 O at 2.50 to 2.71 Å, 2 Cl at 3.03 Å and 2 H at 3.11 to 3.15 Å, and 2 Sn atoms have moved 0.8 Å off their sites.", "At a charge of 0 and −1 at least one starting structure didn't settle, or rearranged the whole cell, and is left out. Where La has a partly filled d or f shell, its levels are less sure, since r²SCAN misplaces such a shell."], "on_the_method": {"known_error": "Twenty donors' levels were 0.15 eV from measured ones on average, but the seven deeper than 0.1 eV were 0.4 off and the worst 1.4; formation energies were 0.5 eV off for Schottky and Frenkel pairs, nearly all in halides, and a like calculation of neutral oxygen vacancies was 0.8 eV off."}}, "run_times": {"this_property": ["Our DFT code, r²SCAN single point, 2 runs (48 atoms): 11 s (18 k-points) and 36 s (75 k-points) on 16 vCPUs.", "Our DFT code, r²SCAN single point with band energies, 3 runs (48 atoms, 18 k-points): from 26 s (bands at 45 k-points) to 37 s (bands at 75 k-points) on 16 vCPUs (AMD EPYC), summing to 93 s.", "Our DFT code, HSE06 single point with band energies (48 atoms, 12 k-points, bands at 4 k-points): 3.1 min on 32 vCPUs (AMD EPYC).", "Our DFT code, r²SCAN single point with band energies (48 atoms, 36 k-points, bands at 4 k-points): 13 s on 16 vCPUs (AMD EPYC).", "Our DFT code, r²SCAN DFPT Γ-point phonons, permittivity and Born charges with their ground state (48 atoms, 18 k-points, further k-points of its own for the field's response): 2.3 min on 16 vCPUs (AMD EPYC).", "pydefect, finite-size charge corrections, 14 runs: 2 to 3 s each on 4 vCPUs, summing to 31 s.", "Its runs, timed or not, include those on the perfect crystal, and any on an element, but not those behind its hull of competing phases."]}}